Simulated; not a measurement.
{"formula": "CaSiTeO6", "space_group": "P312", "property": "Seebeck coefficient against doping and temperature", "of": {"carriers": "electrons"}, "method": {"name": "Boltzmann equation at a constant relaxation time, on r²SCAN's bands with spin–orbit coupling", "program": "The DFT code and BoltzTraP2 26.3.1", "known_error": "In our only tests with gaps over 1 eV in r²SCAN, on three oxides and TiCoSb, whose gaps reach 2.2 eV, it fell short of all 14 measured coefficients, typically by a third."}, "notes": ["BoltzTraP2 interpolated the bands from 71 k-points that symmetry leaves distinct, and misses further points near the edges by about 2 meV.", "Each mass is that of one parabolic band with as many electrons and the same conductivity or Seebeck coefficient.", "The values without an axis are for grains of all orientations side by side.", "While one sign of carrier conducts, the coefficient depends on how the relaxation time changes with energy, and not on its length. The second set of values has scattering in proportion to the density of states, which in doped crystals missed measurements by more, nearly always falling short, and sometimes had the wrong sign.", "The highest power factor is sought among the dopings of 10¹⁷ to 10²¹ per cm³ that give the coefficient the carriers' own sign, and leave the Fermi level within 0.5 eV of the gap.", "Doping only moves the Fermi level in the static crystal's bands, which is crude at 10²¹ per cm³. Phonon drag and polarons are left out, and whether the crystal can be so doped or so heated isn't calculated.", "The remaining notes are on the crystal's structure and ground state.", "The gap in r²SCAN is typically 20 to 30% too narrow, by our tests."], "values": {"net_doping_per_cm3": [1e+18, 1e+19, 1e+20, 1e+21], "seebeck_coefficient_microvolt_per_K": {"300 K": [-424, -232, -81, -20], "600 K": [-517, -321, -143, -40], "900 K": [-572, -375, -189, -59]}, "seebeck_coefficient_with_scattering_by_density_of_states_microvolt_per_K": {"300 K": [-371, -184, -48, 4], "600 K": [-461, -266, -94, 5], "900 K": [-512, -316, -132, 0]}, "seebeck_coefficient_by_axis_microvolt_per_K": {"a": {"300 K": [-425, -233, -81, -21], "600 K": [-518, -322, -144, -42], "900 K": [-574, -377, -191, -62]}, "c": {"300 K": [-423, -231, -79, -15], "600 K": [-514, -318, -140, -29], "900 K": [-568, -370, -183, -42]}}, "conductivity_over_relaxation_time_1e18_per_ohm_m_s": {"300 K": [0.048, 0.47, 4.4, 28], "600 K": [0.044, 0.44, 4.1, 27], "900 K": [0.041, 0.4, 3.8, 26]}, "conductivity_over_relaxation_time_by_axis_1e18_per_ohm_m_s": {"a": {"300 K": [0.056, 0.55, 5.1, 34], "600 K": [0.052, 0.52, 4.9, 33], "900 K": [0.048, 0.48, 4.5, 31]}, "c": {"300 K": [0.031, 0.31, 2.8, 16], "600 K": [0.029, 0.29, 2.7, 15], "900 K": [0.026, 0.26, 2.4, 14]}}, "fermi_level_above_the_conduction_band_bottom_eV": {"300 K": [-0.06, 0.0, 0.12, 0.47], "600 K": [-0.18, -0.06, 0.1, 0.46], "900 K": [-0.33, -0.14, 0.07, 0.44]}, "conductivity_mass_in_electron_masses": {"300 K": [0.59, 0.6, 0.65, 1.0], "600 K": [0.64, 0.64, 0.68, 1.0], "900 K": [0.69, 0.7, 0.73, 1.1]}, "seebeck_mass_in_electron_masses": {"300 K": [0.58, 0.59, 0.6, 0.66], "600 K": [0.6, 0.6, 0.61, 0.67], "900 K": [0.62, 0.62, 0.63, 0.66]}, "highest_power_factor_over_relaxation_time_1e10_W_per_m_K2_s": {"300 K": 3.2, "600 K": 8.5, "900 K": 14}, "doping_at_that_power_factor_per_cm3": {"300 K": 4e+19, "600 K": 1e+20, "900 K": 2e+20}, "seebeck_coefficient_at_that_power_factor_microvolt_per_K": {"300 K": -137, "600 K": -140, "900 K": -146}, "gap_of_these_bands_eV": 4.29}, "structure": {"cell": {"a": 4.921, "c": 5.077}, "sites": [["Ca", "1a", 0, 0, 0], ["Si", "1d", "1/3", "2/3", 0.5], ["Te", "1f", "2/3", "1/3", 0.5], ["O", "6l", 0.019, 0.3848, 0.7034]], "relaxed_in": "r²SCAN", "starting_structure": "a calculated one, made by putting other elements into a structure from the Materials Project or the Crystallography Open Database and relaxing it with the learned potential PET-OMat"}, "ground_state": {"method": "r²SCAN", "program": "dft", "energy_above_hull_meV_per_atom": 10, "magnetic_order": "none"}, "notes_on_the_results": {"notes": ["The bands have a gap of 4.29 eV, against a gap of 4.29 eV without spin–orbit coupling.", "Within 0.3 eV of their bottom, the conduction bands have minima at Γ (one valley)."]}, "run_times": {"this_property": ["r²SCAN+SOC single point with band energies, 2 runs (9 atoms, 96 k-points): 10 s (bands at 46 k-points) and 12 s (bands at 65 k-points) on 16 vCPUs (Intel Xeon).", "BoltzTraP2, band interpolation and Boltzmann transport (9 atoms, 18 bands, 71 irreducible k-points): 12 s on 4 vCPUs (Intel Xeon).", "BoltzTraP2, band interpolation and search for valleys (9 atoms, 18 bands, 71 irreducible k-points): 3 s on 4 vCPUs (Intel Xeon).", "Together these used 6.9 vCPU-minutes."]}}